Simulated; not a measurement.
{"formula": "MoRhIr6", "space_group": "P-6m2", "property": "orbital make-up of the electronic states", "method": {"name": "r²SCAN, with Löwdin's projections of the states", "program": "our DFT code", "known_error": "In our tests on 61 crystals, our DFT code and VASP agreed within 0.05 eV on a centre and 1 point on a share nine times in ten, but another choice of orbitals often changes a share by 10 to 60% of itself, and typically moves a centre by 0.1 eV, or by 0.3 for an early metal's d and 0.7 for a metal's p."}, "notes": ["Our DFT code projects the states on free atoms' orbitals, made orthogonal by Löwdin's method, and our own script averages over energy, so counts and shares are approximate.", "A shell's centre is the mean energy of the middle 80% of its filled states, over all its element's atoms, and its marks are the means around their 10% and 90% points. Its count includes its share of the bonds, so a formally empty shell has one too.", "Energies are from the Fermi level, and states are counted down to −12 eV, or −17 for Mo 4d. A shell may have gaps between its marks, so its centre is a mean and needn't be a level. Weight in a distant band can pull a mark far out, and the centre too.", "Densities of states are of both spins, and are converged to about 5%, except beside narrow peaks and in dips. Those at the Fermi level are averaged over about 0.1 eV, so beside a steep edge they take in its tail.", "The rest of the states lies in shells that aren't named, such as most elements' outer s, or in no orbital, as between the atoms. Most metals' empty p shells aren't projected on, so their neighbours' counts and shares take in part of that weight.", "These states are calculated without spin–orbit coupling, which would split Ir 5d."], "values": {"filled_shells": {"Mo 4d": {"electrons_per_atom": 5.1, "centre_eV": -3.76, "lower_mark_eV": -6.9, "upper_mark_eV": -1.1}, "Rh 4d": {"electrons_per_atom": 8.1, "centre_eV": -3.58, "lower_mark_eV": -6.6, "upper_mark_eV": -0.8}, "Ir 5d": {"electrons_per_atom": 7.8, "centre_eV": -4.04, "lower_mark_eV": -6.8, "upper_mark_eV": -1.1}}, "states_at_the_fermi_level_per_eV_per_atom": 0.98, "mean_states_per_eV_per_atom_in_ranges_from_the_fermi_level": {"−1.5 to 0 eV": 0.73, "−0.3 to 0 eV": 0.83, "0 to 0.3 eV": 1.1, "0 to 1.5 eV": 1.08}, "shares_at_the_fermi_level_percent": {"Ir 5d": 67, "Rh 4d": 18, "Mo 4d": 9, "the rest": 6}, "states_at_the_fermi_level_per_eV_per_atom_of_its_element": {"Mo 4d": 0.74, "Rh 4d": 1.44, "Ir 5d": 0.87}}, "structure": {"cell": {"a": 5.489, "c": 4.375}, "sites": [["Mo", "1a", 0, 0, 0], ["Rh", "1d", "1/3", "2/3", 0.5], ["Ir", "3j", 0.4989, 0.5011, 0], ["Ir", "3k", 0.8315, 0.1685, 0.5]], "relaxed_in": "r²SCAN", "starting_structure": "a calculated one from the Alexandria database"}, "ground_state": {"method": "r²SCAN", "program": "our DFT code", "energy_above_hull_meV_per_atom": 53, "magnetic_order": "none"}, "notes_on_the_results": {"notes": ["Within 1.5 eV of the Fermi level the density of states, per eV and atom and averaged over about 0.1 eV, is highest (1.34) at +0.80 eV. Within 1.5 eV of the Fermi level it is lowest (0.50) at −1.00 eV."]}, "run_times": {"this_property": ["Our DFT code, r²SCAN single point with density of states (8 atoms, 8×8×8 k-mesh, 2,940-point k-mesh for the density of states): 2.4 min on 4 vCPUs (Intel Xeon)."]}}